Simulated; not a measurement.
{"formula": "Fe2SiO4", "space_group": "R-3", "property": "band gap and magnetic moments under pressure", "method": {"name": "r²SCAN+U (U = 2.5 eV on Fe), from cells of slightly less and more volume with the shape and atoms relaxed, at 0 K", "program": "dft", "known_error": "In our tests of r²SCAN on nine mostly stiff crystals without moments, the gap's dE/d ln V was on average 1.0 eV from the measured one and its dE/dP 7 meV per GPa, though a soft crystal's error per GPa can be many times that, and those tests say nothing of a magnet's slopes."}, "notes": ["The remaining notes are on the crystal's structure and ground state.", "The measured crystal that matches it was made under high pressure, and may be only metastable at normal pressure.", "A real form can lie above another if it is made at high pressure or temperature. DFT can also misrank two forms, as r²SCAN puts rutile above anatase, and hcp Co above bcc.", "In our tests on oxides, the gap in r²SCAN with a U missed measured ones by 0.5 eV on average, and was about as often too wide as too narrow.", "r²SCAN+U can choose the wrong magnetic order, or give one to a crystal that really has none.", "With a U, an order of the d orbitals can distort a crystal far more than it really does."], "caution": "Some of these results are doubtful; see the notes after them.", "structure": {"cell": {"a": 5.819, "c": 14.362}, "sites": [["Fe", "3a", 0, 0, 0], ["Fe", "9d", 0.5, 0, 0.5], ["Si", "6c", 0, 0, 0.375], ["O", "6c", 0, 0, 0.2604], ["O", "18f", 0.0243, 0.5063, 0.2529]], "relaxed_in": "r²SCAN+U (U = 2.5 eV on Fe)", "starting_structure": "a measured one from the Crystallography Open Database"}, "values": {"gap_slope_with_pressure_meV_per_GPa": -6.4, "gap_slope_with_log_volume_eV": 1.29, "least_direct_gap_slope_with_log_volume_eV": 0.84, "log_moment_slope_with_log_volume": 0.05, "hydrostatic_bulk_modulus_GPa": 200}, "measured": ["The measured bulk modulus is 204.5 GPa, by ultrasonic interferometry, on a polycrystal (Liu et al., High Pressure Research, 2008).", "Crystals usually soften as they warm, so a modulus that is measured at room temperature tends to lie below the true one at 0 K.", "Measured on Fe2SiO4 (spinel (ringwoodite), Fd-3m): bulk modulus 207 GPa (anhydrous, K' fixed at 4.8).", "Measured on Fe2SiO4 (Fd-3m): bulk modulus 197 GPa (powder X-ray diffraction under hydrostatic pressure).", "Measured on Fe2SiO4 (spinel, Fd-3m): bulk modulus 197 GPa (isothermal)."], "ground_state": {"method": "r²SCAN+U", "program": "dft", "energy_above_hull_meV_per_atom": 16, "band_gap_eV": 2.61, "magnetic_order": "antiferromagnetic"}, "notes_on_the_results": {"notes": ["With 2% less and more volume (steps of 0.02 in ln V), and the shape and atoms relaxed, in the same magnetic order, the pressure changes by +4.18 and −3.83 GPa, which is a bulk modulus of 200 GPa. Each 1% of volume changes a by 0.35% and c by 0.29%.", "The r²SCAN+U gap changes by −26 meV when squeezed and by +26 meV when stretched, so dE/d ln V is 1.29 eV and dE/dP is −6.4 meV per GPa.", "The least direct gap changes by −16 meV when squeezed and by +17 meV when stretched, so its dE/d ln V is 0.84 eV and its dE/dP is −4.2 meV per GPa.", "The integral of the spin density's size, which is 1.13 μB per atom, changes by −0.11% when squeezed and by +0.10% when stretched, so d ln m/d ln V is 0.05.", "A slope of under 1 eV in the volume is within the method's error, so even its sign is unsure.", "The remaining notes are on the crystal's structure and ground state.", "The crystal's structure is within 0.1 Å of space group Fd-3m.", "The crystal's relaxation began in space group Fd-3m with 14 atoms in the primitive cell, and didn't keep that symmetry.", "The crystal lies 16 meV per atom above another structure of this formula, a measured one (COD 9000469) in space group Pnma.", "The lowest calculated mixture of competing phases rests on the fitted energy of Fe, with which that metal's compounds are usually off by 0.1 eV for each of its atoms, and seldom by over 0.3. Alloys and other metal-rich compounds of Fe are left out in r²SCAN+U, and one of them might lower the mixture."]}, "run_times": {"this_property": ["r²SCAN+U relaxation in a fixed cell, 5 runs (28 atoms, 196 k-points, spin-polarised): from 45 s (2 steps) to 2.1 min (5 steps) on 16 vCPUs (AMD EPYC), summing to 6.9 min.", "r²SCAN+U single point with band energies, 3 runs (28 atoms, 196 k-points, bands at 25 k-points, spin-polarised): 34 to 44 s each on 16 vCPUs (AMD EPYC), summing to 1.9 min.", "Together these used 2.3 vCPU-hours."]}}